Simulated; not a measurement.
{"formula": "C6H11N15O6", "space_group": "P-1", "property": "Bader charges", "method": {"name": "r²SCAN+rVV10, with Bader's analysis of the density", "program": "our DFT code", "known_error": "In our tests on over 100 crystals, our DFT code's and VASP's mean charges of an element differed by 0.01 e in the median, and by about 0.3 e at most, in perchlorates, where our DFT code's match a calculation with all the electrons."}, "notes": ["Sites are numbered by element in the order of the structure's list, and are given only where an element's atoms differ by 0.05 e or more.", "A Bader charge is not an oxidation state: in a salt it's usually smaller, and in an alloy it also counts how the atoms share the space.", "Our own script averages the atoms' charges, and gives any maximum of the density on a bond between two like atoms of a non-metal or metalloid to those atoms."], "caution": "The crystal's structure or ground state is in some doubt; see the notes after the results.", "values": {"mean_charges_e": {"C": 1.2, "H": 0.46, "O": -0.49, "N": -0.62}, "charges_of_unlike_sites_e": {"C1": 0.87, "C2": 1.68, "C3": 0.52, "C4": 0.86, "C5": 1.51, "C6": 1.79, "H1": 0.41, "H2": 0.42, "H3": 0.53, "H4": 0.49, "H5": 0.5, "H6": 0.49, "H7": 0.42, "H8": 0.44, "H9": 0.41, "H10": 0.49, "H11": 0.41, "N1": -0.63, "N2": -1.33, "N3": -0.65, "N4": -0.7, "N5": 0.33, "N6": -0.9, "N7": -1.23, "N8": -0.94, "N9": 0.3, "N10": -0.68, "N11": -0.91, "N12": -0.69, "N13": -0.94, "N14": 0.35, "N15": -0.71}, "mean_basin_volumes_Å3": {"C": 6.3, "H": 3.3, "O": 16.3, "N": 12.3}}, "structure": {"cell": {"a": 7.11, "b": 10.457, "c": 10.819, "alpha": 112.3, "beta": 97.22, "gamma": 98.85}, "sites": [["C", "2i", 0.0105, 0.3139, 0.1963], ["C", "2i", 0.0686, 0.9079, 0.6294], ["C", "2i", 0.1029, 0.8067, 0.8031], ["C", "2i", 0.1578, 0.8926, 0.9426], ["C", "2i", 0.3006, 0.8393, 0.5436], ["C", "2i", 0.3096, 0.5119, 0.8611], ["H", "2i", 0.04, 0.7107, 0.2341], ["H", "2i", 0.1101, 0.2133, 0.8258], ["H", "2i", 0.1348, 0.9878, 0.398], ["H", "2i", 0.1498, 0.0478, 0.266], ["H", "2i", 0.1755, 0.4467, 0.9908], ["H", "2i", 0.2575, 0.3784, 0.6645], ["H", "2i", 0.3201, 0.7559, 0.1184], ["H", "2i", 0.4086, 0.6154, 0.6503], ["H", "2i", 0.4676, 0.5092, 0.3634], ["H", "2i", 0.4955, 0.7028, 0.9284], ["H", "2i", 0.5193, 0.7049, 0.1532], ["O", "2i", 0.1463, 0.4302, 0.4218], ["O", "2i", 0.16, 0.5481, 0.2939], ["O", "2i", 0.3005, 0.0958, 0.131], ["O", "2i", 0.3515, 0.081, 0.9328], ["O", "2i", 0.4216, 0.8614, 0.3667], ["O", "2i", 0.4404, 0.2508, 0.5273], ["N", "2i", 0.0206, 0.3003, 0.0687], ["N", "2i", 0.0787, 0.0321, 0.3361], ["N", "2i", 0.0812, 0.828, 0.017], ["N", "2i", 0.1031, 0.289, 0.7893], ["N", "2i", 0.1111, 0.4395, 0.3118], ["N", "2i", 0.152, 0.833, 0.6932], ["N", "2i", 0.1643, 0.9117, 0.532], ["N", "2i", 0.1977, 0.4204, 0.8939], ["N", "2i", 0.2767, 0.0315, 0.0069], ["N", "2i", 0.3035, 0.7886, 0.6374], ["N", "2i", 0.3155, 0.4807, 0.7298], ["N", "2i", 0.3862, 0.6724, 0.0912], ["N", "2i", 0.4083, 0.6363, 0.9564], ["N", "2i", 0.4372, 0.8148, 0.4552], ["N", "2i", 0.4674, 0.5612, 0.7003]], "relaxed_in": "r²SCAN+rVV10", "starting_structure": "a measured one from the Crystallography Open Database"}, "ground_state": {"method": "r²SCAN+rVV10", "program": "our DFT code", "energy_above_hull_meV_per_atom": 493, "magnetic_order": "none"}, "notes_on_the_results": {"notes": ["The remaining notes are on the crystal's structure and ground state.", "In our tests on crystals of molecules, so narrow a gap in r²SCAN+rVV10 was typically 25 to 40% narrower than HSE06's, which may itself be too narrow."]}, "run_times": {"this_property": ["Our DFT code, r²SCAN+rVV10 single point with Bader charges (76 atoms, 60 k-points): 69 s on 16 vCPUs (Intel Xeon)."]}}